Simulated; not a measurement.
{"formula": "La2MgIr4Sn3", "space_group": "P-4m2", "property": "orbital make-up of the electronic states", "method": {"name": "r²SCAN, with Löwdin's projections of the states", "program": "our DFT code", "known_error": "In our tests on 61 crystals, our DFT code and VASP agreed within 0.05 eV on a centre and 1 point on a share nine times in ten, but another choice of orbitals often changes a share by 10 to 60% of itself, and typically moves a centre by 0.1 eV, or by 0.3 for an early metal's d and 0.7 for a metal's p."}, "notes": ["Our DFT code projects the states on free atoms' orbitals, made orthogonal by Löwdin's method, and our own script averages over energy, so counts and shares are approximate.", "A shell's centre is the mean energy of the middle 80% of its filled states, over all its element's atoms, and its marks are the means around their 10% and 90% points. Its count includes its share of the bonds, so a formally empty shell has one too.", "Energies are from the Fermi level, and states are counted down to −12 eV, or −17 for La 5d, Sn 5s and Sn 5p. A shell may have gaps between its marks, so its centre is a mean and needn't be a level. Weight in a distant band can pull a mark far out, and the centre too.", "Densities of states are of both spins, and are converged to about 5%, except beside narrow peaks and in dips. Those at the Fermi level are averaged over about 0.1 eV, so beside a steep edge they take in its tail.", "The rest of the states lies in shells that aren't named, such as most elements' outer s, or in no orbital, as between the atoms. Most metals' empty p shells aren't projected on, so their neighbours' counts and shares take in part of that weight.", "The d shell of La is wide enough to take in part of the neighbours' states, so its weight in the filled states and at the Fermi level can be too high.", "The f shell of La is empty in the free atom, so its count is mixed in from other states, and its weight in the filled states and at the Fermi level depends much on the projection.", "These states are calculated without spin–orbit coupling, which would split Ir 5d and Sn 5p."], "structure": {"cell": {"a": 4.376, "c": 11.255}, "sites": [["La", "2g", 0, 0.5, 0.2507], ["Mg", "1a", 0, 0, 0], ["Ir", "1c", 0.5, 0.5, 0.5], ["Ir", "1d", 0, 0, 0.5], ["Ir", "2g", 0, 0.5, 0.8611], ["Sn", "1b", 0.5, 0.5, 0], ["Sn", "2g", 0, 0.5, 0.6284]], "relaxed_in": "r²SCAN", "starting_structure": "a calculated one from the Alexandria database"}, "values": {"filled_shells": {"La 5d": {"electrons_per_atom": 2.0, "centre_eV": -2.67, "lower_mark_eV": -6.7, "upper_mark_eV": -0.4}, "La 4f": {"electrons_per_atom": 0.2, "centre_eV": -1.84, "lower_mark_eV": -4.1, "upper_mark_eV": -0.2}, "Ir 5d": {"electrons_per_atom": 8.2, "centre_eV": -2.53, "lower_mark_eV": -4.3, "upper_mark_eV": -1.2}, "Sn 5s": {"electrons_per_atom": 1.4, "centre_eV": -8.24, "lower_mark_eV": -9.4, "upper_mark_eV": -3.5}, "Sn 5p": {"electrons_per_atom": 2.8, "centre_eV": -3.54, "lower_mark_eV": -5.4, "upper_mark_eV": -0.8}}, "states_at_the_fermi_level_per_eV_per_atom": 0.58, "mean_states_per_eV_per_atom_in_ranges_from_the_fermi_level": {"−1.5 to 0 eV": 0.55, "−0.3 to 0 eV": 0.5, "0 to 0.3 eV": 0.7, "0 to 1.5 eV": 0.59}, "shares_at_the_fermi_level_percent": {"Ir 5d": 31, "La 5d": 27, "Sn 5p": 24, "La 4f": 4, "Sn 5s": 3, "the rest": 12}, "states_at_the_fermi_level_per_eV_per_atom_of_its_element": {"La 5d": 0.78, "La 4f": 0.1, "Ir 5d": 0.45, "Sn 5s": 0.049, "Sn 5p": 0.46}}, "ground_state": {"method": "r²SCAN", "program": "our DFT code", "energy_above_hull_meV_per_atom": 37, "magnetic_order": "none"}, "notes_on_the_results": {"notes": ["Within 1.5 eV of the Fermi level the density of states, per eV and atom and averaged over about 0.1 eV, is highest (1.07) at the lower end of that range. Within 1.5 eV of the Fermi level it is lowest (0.36) at the upper end of that range."]}, "run_times": {"this_property": ["Our DFT code, r²SCAN single point with density of states (10 atoms, 256 k-points, 1,350-point k-mesh for the density of states): 42 s on 16 vCPUs (AMD EPYC)."]}}